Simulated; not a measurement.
{"formula": "Y6FeSi2S14", "space_group": "P3", "property": "surface energy and band edges", "of": {"face": "(1 0 -1 1)", "terminations": ["YS2 (out of YS3), with S at 0.26 Å, YS at 0.39 Å, Si at 1.36 Å, YS2 at 1.70 Å, 2 S at 1.91 Å, SiS at 2.18 Å, Fe at 2.37 Å, YS at 2.71 Å, 2 S at 3.08 Å, YS at 3.96 Å, Y at 4.44 Å, YS3 at 4.71 Å and S at 4.99 Å beneath it as cut", "S (out of YS3), with Y at 0.20 Å beneath it as cut"]}, "method": {"name": "r²SCAN on a slab", "program": "dft"}, "notes": ["The cut shares one plane's atoms unevenly between the two sides, and a face that ends in a whole plane can have very different values.", "The cut breaks 16.9 Y–S (2.79 to 3.25 Å) bonds per nm², for the two new faces together.", "The slab's two sides differ, so its energy and stress are their means, and any pair of numbers is in the order of the terminations.", "The slab is bare and stoichiometric. A learned potential (PET-OMat) chose its cut.", "The remaining notes are on the crystal's structure and ground state.", "r²SCAN can choose the wrong magnetic order, or give one to a crystal that really has none."], "caution": "Some of these results are doubtful; see the notes after them.", "structure": {"cell": {"a": 9.82, "c": 5.695}, "sites": [["Y", "3d", 0.1311, 0.358, 0], ["Y", "3d", 0.356, 0.2253, 0.4982], ["Fe", "1a", 0, 0, 0.7859], ["Si", "1b", "1/3", "2/3", 0.4159], ["Si", "1c", "2/3", "1/3", 0.9094], ["S", "1b", "1/3", "2/3", 0.7841], ["S", "1c", "2/3", "1/3", 0.278], ["S", "3d", 0.0927, 0.2463, 0.5449], ["S", "3d", 0.1057, 0.5832, 0.2678], ["S", "3d", 0.2478, 0.1568, 0.0244], ["S", "3d", 0.5233, 0.1057, 0.7617]], "relaxed_in": "r²SCAN", "starting_structure": "a calculated one from the Materials Project", "slab": {"atoms": 138, "thickness_A": 28.4, "surface_cell": {"a": 9.86, "b": 11.35, "gamma": 115.9}}}, "values": {"mean_surface_energy_J_per_m2": null, "ionisation_energy_eV": null, "electron_affinity_eV": null}, "ground_state": {"method": "r²SCAN", "program": "dft", "energy_above_hull_meV_per_atom": 0, "magnetic_order": "antiferromagnetic", "kind_of_order_is_decided_in_this_method": false}, "notes_on_the_results": {"notes": ["As cut, the slab has an electric field inside, from a polar cut or from charge that passes between its sides, and it wasn't relaxed. Another termination of this face needn't have one. Such a field tilts a slab's levels, and makes its energy depend on its thickness. So its figures are unreliable, and none is given as a value.", "The remaining notes are on the crystal's structure and ground state.", "The magnetic order is undecided, since the lowest states are too close to rank with confidence.", "A distortion to a lower symmetry strains the crystal by up to 0.4% and shifts atoms by up to 0.04 Å, which is averaged out in the structure that is given.", "Without a U, the gap in r²SCAN of a compound with moments on an open d shell can be several times too narrow."], "on_the_method": {"known_error": "None applies, since it gives no value."}}, "run_times": {"this_property": ["The learned potential PET-OMat, first guess at the structure, which DFT may not use (46 atoms): 9 s on 4 vCPUs (AMD EPYC).", "The learned potential PET-OMat, screening and relaxations of candidate slabs, 7 runs: from 14 s (at most 96 atoms) to 4.8 min (at most 200 atoms, 1 face) on 16 vCPUs, summing to 17 min.", "r²SCAN single point, 24 runs (spin-polarised): from 61 s (46 atoms, 40 k-points) to 27 min (138 atoms, 9 k-points, cell with vacuum) on 16 vCPUs, summing to 4.4 h.", "r²SCAN single point, 11 runs (spin-polarised, cell with vacuum): from 18 min (138 atoms, 24 k-points) to 64 min (276 atoms, 12 k-points) on 32 vCPUs (Intel Xeon), summing to 6.1 h.", "r²SCAN relaxation in a fixed cell, 4 runs (4 k-points, spin-polarised, cell with vacuum): from 4.6 min (92 atoms, 7 steps) to 12 min (138 atoms, 6 steps) on 16 vCPUs (Intel Xeon), summing to 29 min.", "r²SCAN single point with band energies, 4 runs (spin-polarised): from 78 s (46 atoms, 12 k-points, bands at 1 k-point) to 21 min (138 atoms, 9 k-points, bands at 14 k-points, cell with vacuum) on 16 vCPUs (Intel Xeon), summing to 42 min.", "HSE06 single point with band energies (46 atoms, 8 k-points, bands at 1 k-point, spin-polarised): 2.5 min on 32 vCPUs (Intel Xeon).", "HSE06 single point (92 atoms, 4 k-points, spin-polarised, cell with vacuum): 27 min on 16 vCPUs (Intel Xeon).", "HSE06 single point (92 atoms, 4 k-points, spin-polarised, cell with vacuum): 9.6 min on 32 vCPUs (Intel Xeon).", "Together these used 302 vCPU-hours.", "These runs were for 10 cuts of its faces together."]}}